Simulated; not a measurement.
{"formula": "Sr2ScCrAsO3", "space_group": "P4/nmm", "property": "magnetocrystalline anisotropy and orbital moments", "method": {"name": "r²SCAN with spin–orbit coupling, by second variation with a local stand-in for r²SCAN's exchange–correlation kernel in the spins' response", "program": "dft", "known_error": "On 20 ferromagnetic metals in our tests, given their measured structures and orders, it had the measured easy direction for 15 and the anisotropy constant within a factor of two for 10, but another order can reverse its sign."}, "notes": ["The finest k-mesh has 1,944 points, with 149 empty bands and a smearing of 0.1 eV.", "In the calculated order, spins are opposed in all of the Cr–Cr pairs at 2.87 Å and in none at 4.06 Å. The real crystal's pattern can be another.", "The remaining notes are on the crystal's structure and ground state.", "Without a U, r²SCAN can turn an insulating oxide or halide with moments into a metal.", "r²SCAN can give a metal moments that are too large, or that the real one lacks, and can choose the wrong order."], "values": {"anisotropy_constant_MJ_per_m3": null}, "structure": {"origin_choice": 2, "cell": {"a": 4.063, "c": 16.153}, "sites": [["Sr", "2c", 0.25, 0.25, 0.1967], ["Sr", "2c", 0.25, 0.25, 0.4162], ["Sc", "2c", 0.25, 0.25, 0.6873], ["Cr", "2a", 0.75, 0.25, 0], ["As", "2c", 0.25, 0.25, 0.9049], ["O", "2c", 0.25, 0.25, 0.565], ["O", "4f", 0.75, 0.25, 0.2927]], "relaxed_in": "r²SCAN", "starting_structure": "a calculated one from the Open Quantum Materials Database"}, "ground_state": {"method": "r²SCAN", "program": "dft", "energy_above_hull_meV_per_atom": 0, "magnetic_order": "antiferromagnetic"}, "notes_on_the_results": {"notes": ["None of the figures below is given as a value, since it is an oxide or a halide that comes out as a metal, which is often false and then spoils the anisotropy.", "Spin–orbit coupling is added to the collinear state by second variation. In r²SCAN the spin moments within atomic spheres are Cr ±3.11 μB.", "The easy axis comes out as c. Spins at right angles to it, along a, cost 0.225 meV per magnetic atom more, so K = 0.270 MJ/m³, to within about 0.042 from the k-points and their smearing.", "Orbital moments within atomic spheres, in second variation, with the spins along c and then along a, and positive where parallel to the atom's spin: Cr −0.012 and −0.012 μB."]}, "run_times": {"this_property": ["r²SCAN single point with force-theorem magnetic anisotropy, 2 runs (16 atoms, 243 k-points, spin-polarised): 46 s and 6.9 min (1,944-point k-mesh for the non-self-consistent bands) on 16 vCPUs.", "pymatgen, Ewald sums of magnetic dipoles: 1 s on 4 vCPUs (Intel Xeon).", "Together these used 2.1 vCPU-hours."]}}